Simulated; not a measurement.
{"formula": "AuIn5Te8", "space_group": "P-42m", "property": "electric field gradients and quadrupole couplings", "method": {"name": "r²SCAN+rVV10", "program": "dft", "known_error": "These runs use's own PAW data, which differ from the ground state's."}, "notes": ["The gradients are for atoms at rest. Vzz is the tensor's principal value of largest size. A coupling is the size of eQVzz/h, for the isotope's tabulated quadrupole moment Q (Stone, IAEA, INDC(NDS)-0833, 2021). A site's number counts its element's sites in the structure's order.", "Spin–orbit coupling is left out, which can move the gradients at and beside Au, In and Te. In our tests it moved some heavy elements' by next to nothing, and Bi's in Bi₂Se₃ by over half.", "The remaining notes are on the crystal's structure and ground state.", "Without spin–orbit coupling, a narrow gap in r²SCAN+rVV10 of a compound of Sb, Te, Hg or Tl can be too wide as well as too narrow.", "With spin–orbit coupling a gap in r²SCAN+rVV10 is usually too narrow, so it needn't be nearer the real one than the gap without."], "caution": "Some of these results are doubtful; see the notes after them.", "structure": {"cell": {"a": 6.218, "c": 12.54}, "sites": [["Au", "1a", 0, 0, 0], ["In", "1b", 0.5, 0.5, 0.5], ["In", "4m", 0, 0.5, 0.2425], ["Te", "4n", 0.2228, 0.2228, 0.387], ["Te", "4n", 0.271, 0.271, 0.8918]], "relaxed_in": "r²SCAN+rVV10", "starting_structure": "a guess, made by putting other elements into another crystal's structure, and relaxing or resizing it with learned potentials"}, "values": {"sites": {"Au": {"Vzz_1e21_V_per_m2": 0.89, "asymmetry": 0.0, "Vzz_axis": "along c", "isotope": "197Au", "quadrupole_coupling_size_MHz": 11.8, "highest_NQR_line_MHz": 5.92}, "In1": {"Vzz_1e21_V_per_m2": 1.96, "asymmetry": 0.0, "isotope": "115In", "quadrupole_coupling_size_MHz": 36.5, "highest_NQR_line_MHz": 6.09}, "In2": {"Vzz_1e21_V_per_m2": 6.24, "asymmetry": 1.0, "isotope": "115In", "quadrupole_coupling_size_MHz": 116, "highest_NQR_line_MHz": 17.7}, "Te1": {"Vzz_1e21_V_per_m2": -21.5, "asymmetry": 0.49}, "Te2": {"Vzz_1e21_V_per_m2": -33.1, "asymmetry": 0.36}}}, "ground_state": {"method": "r²SCAN+rVV10", "program": "dft", "energy_above_hull_meV_per_atom": 4, "magnetic_order": "none"}, "notes_on_the_results": {"notes": ["By Löwdin's projections in the DFT code, Au's d orbitals hold 9.79 electrons, and dxy + dx²−y² − (dxz + dyz)/2 − dz² is −0.04, with z along the axis of Vzz. These counts move charge from anions to cations, so they compare only between sites with like neighbours, and to about 0.03 electron. A positive imbalance makes Vzz more positive, but uneven p orbitals, which aren't counted, often outweigh it.", "The gradient at Au is less sure than the known error says. Those of linear gold(I) were 11 to 38% too small, and those of square-planar gold(III) up to 1.9 mm/s off, most of all where the measured one is near zero.", "Where the asymmetry is near 1, Vzz's sign and axis say little."]}, "run_times": {"this_property": ["r²SCAN+rVV10 single point with electric field gradients (14 atoms, 72 k-points): 44 s on 4 vCPUs (Intel Xeon).", "r²SCAN+rVV10 single point (14 atoms, 72 k-points): 55 s on 4 vCPUs (AMD EPYC).", "Together these used 6.6 vCPU-minutes."]}}